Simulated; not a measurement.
{"formula": "AgInGeTe4", "space_group": "I-4", "property": "point defect", "of": {"defect": "Mg on In's site"}, "method": {"name": "r²SCAN+rVV10 supercell at one k-point, searched from several starting structures in PBEsol, corrected for its size, and set against HSE06's band edges", "program": "VASP 6.6.1, with our DFT code for the band edges and the permittivity, and pydefect 0.10.1 for the correction", "known_error": "Twenty-four acceptors' levels were 0.26 eV from measured ones on average, and mostly too deep; formation energies were 0.5 eV off for Schottky and Frenkel pairs, nearly all in halides, and a like calculation of neutral oxygen vacancies was 0.8 eV off."}, "notes": ["Charges from +1 to −1 were calculated, in a supercell of 56 atoms whose images lie 12.3 Å apart. There, at one mean-value k-point, away from Γ, VASP relaxed eight defect structures with PBEsol, and then, with r²SCAN+rVV10, the best at each charge that the defect held. A relaxation stops, often at its first step in the second functional, once it is predicted to gain under 4 meV more in the first or 8 meV in the second, and that gain is counted. One that runs out of steps may have up to 50 meV left. The size correction (after Kumagai and Oba) uses a static permittivity of 13.3 to 14.3 by axis.", "Only the nearest neighbours are listed, so longer bonds may be left out.", "The remaining notes are on the crystal's structure and ground state.", "r²SCAN+rVV10 puts Cu's and Ag's filled d levels too high, so such a compound's gap is typically 0.6 to 1.1 eV too narrow, and can close.", "With spin–orbit coupling a gap in r²SCAN+rVV10 is usually too narrow, so it needn't be nearer the real one than the gap without."], "structure": {"cell": {"a": 6.145, "c": 11.901}, "sites": [["Ag", "2a", 0, 0, 0], ["In", "2c", 0, 0.5, 0.25], ["Ge", "2b", 0, 0, 0.5], ["Te", "8g", 0.2054, 0.2677, 0.6329]], "relaxed_in": "r²SCAN+rVV10", "starting_structure": "a guess, made by putting other elements into another crystal's structure, and relaxing or resizing it with learned potentials"}, "values": {"host_band_gap_eV": 1.35, "stable_charges": [0, -1], "transition_levels": [{"charges": "0/-1", "above_valence_band_eV": 0.03, "below_conduction_band_eV": 1.32, "kind": "shallow acceptor"}], "formation_energy_with_fermi_level_at_valence_band_top_eV": {"0": 0.84, "-1": 0.87}, "formation_energy_with_fermi_level_in_mid_gap_eV": 0.19, "growth_for_these_energies": {"favours_the_defect": "most", "chemical_potentials_from_elements_at_0_K_eV": {"Mg": -2.15, "In": -1.27}, "in_equilibrium_with": ["elemental Te", "solid Ag₈GeTe₆ (structure by analogy)", "solid GeTe from Alexandria", "solid MgTe₂ from the Materials Project"]}}, "ground_state": {"method": "r²SCAN+rVV10", "program": "our DFT code", "energy_above_hull_meV_per_atom": 0, "magnetic_order": "none"}, "notes_on_the_results": {"notes": ["Aligned by the mean electrostatic potential, HSE06's valence-band top lies 0.22 eV below r²SCAN+rVV10's, and its conduction-band bottom 0.20 eV above r²SCAN+rVV10's, whose gap is 0.93 eV with the supercell's settings. These values leave out spin–orbit coupling, which narrows the ground state's gap by 0.24 eV. Unless it is said below, a deep level stays put while those edges move, so its depth changes by that edge's shift.", "The level (0/−1) is shallow: no deeper state of its hole was found by a search that began in PBEsol, and a hydrogen-like model with a calculated band mass of 0.42 free-electron masses binds it by roughly 0.031 eV.", "At a charge of −1, it has 4 Te at 2.79 Å, where In had 4 Te at 2.82 Å.", "With the Fermi level less than 0.48 eV below the conduction-band bottom its energy is below zero, so it would form until it had pushed the Fermi level back."]}, "run_times": {"this_property": ["Our DFT code, r²SCAN single point, 2 runs (7 atoms): 10 s (4×4×4 k-mesh) and 28 s (200 k-points) on 4 vCPUs (AMD EPYC).", "Our DFT code, r²SCAN single point with band energies, 2 runs (7 atoms, 5×5×5 k-mesh): 14 s (bands at 6 k-points) and 27 s (bands at 87 k-points) on 4 vCPUs (AMD EPYC).", "Our DFT code, HSE06 single point with band energies (7 atoms, 75 k-points, bands at 2 k-points): 72 s on 16 vCPUs (AMD EPYC).", "Our DFT code, HSE06 single point (7 atoms, 75 k-points): 80 s on 16 vCPUs (AMD EPYC).", "Our DFT code, r²SCAN single point with band energies (7 atoms, 75 k-points, bands at 4 k-points): 8 s on 4 vCPUs (AMD EPYC).", "Our DFT code, r²SCAN DFPT Γ-point phonons, permittivity and Born charges with their ground state (7 atoms, 5×5×5 k-mesh, 7×7×7 k-mesh for the density and further k-points of its own for the field's response): 2.8 min on 16 vCPUs (AMD EPYC).", "pydefect, finite-size charge corrections, 7 runs: 2 to 3 s each on 4 vCPUs (Intel Xeon), summing to 15 s.", "Its runs, timed or not, include those on the perfect crystal, and any on an element, but not those behind its hull of competing phases."]}}